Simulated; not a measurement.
{"formula": "RbFeZrS3", "space_group": "Cmcm", "property": "plasma frequency and Fermi velocity", "method": {"name": "r²SCAN", "program": "The DFT code and BoltzTraP2 26.3.1", "known_error": "In our tests on 28 metals, its plasma frequencies missed the measured ones by 13% in the median and were mostly too high, most of all in the magnets Fe and FeSn, at 1.7 and 2.6 times the measured."}, "notes": ["BoltzTraP2 interpolated the bands from 13200 irreducible k-points. The sums over the Fermi surface are at 300 K, without spin–orbit coupling. The plasma frequency is Drude's, unscreened. All electrons are taken to have one mean free path λ, which isn't calculated. Correlations that make electrons heavier are left out.", "These are the figures of the magnetic order that is given, and can change much with that order.", "The remaining notes are on the crystal's structure and ground state.", "Without a U, r²SCAN can turn an insulating sulfide or selenide with moments into a metal, as r²SCAN did GaV₄S₈ in our tests, though most such metals had no gap in HSE06 either.", "r²SCAN can give a metal moments that are too large, or that the real one lacks, and can choose the wrong order."], "caution": "Some of these results are doubtful; see the notes after them.", "values": {"plasma_frequency_eV": 1.0, "rms_fermi_velocity_1e5_m_per_s": 1.98, "resistivity_times_mean_free_path_1e-16_ohm_m2": 120, "lowest_plasma_frequency_eV": 0.08, "highest_plasma_frequency_eV": 1.46, "resistivity_times_mean_free_path_along_best_axis_1e-16_ohm_m2": 62.3, "resistivity_times_mean_free_path_along_worst_axis_1e-16_ohm_m2": null, "spin_polarisation_of_current_percent": -100}, "structure": {"cell": {"a": 3.77, "b": 14.923, "c": 9.809}, "sites": [["Rb", "4c", 0, 0.2574, 0.25], ["Fe", "4c", 0, 0.5306, 0.25], ["Zr", "4a", 0, 0, 0], ["S", "4c", 0, 0.9379, 0.25], ["S", "8f", 0, 0.3847, 0.5554]], "relaxed_in": "r²SCAN", "starting_structure": "a calculated one from the Alexandria database"}, "ground_state": {"method": "r²SCAN", "program": "dft", "energy_above_hull_meV_per_atom": 0, "magnetic_order": "ferromagnetic", "kind_of_order_is_decided_in_this_method": false}, "notes_on_the_results": {"notes": ["The plasma frequency is 1.46 eV along c, 0.93 along a and 0.08 along b, with a root mean square of 1.00.", "The resistivity times λ is 62.3 × 10⁻¹⁶ Ω m² along c, 115 along a and 7200 along b, with a harmonic mean of 120. A product of over 999 isn't given as a value, since it is only rough, and the k-mesh's noise can make it far too low.", "The mean plasma frequency is 0.00 eV for the majority spin and 1.00 eV for the minority spin, which add in squares. In these sums the two spins have 0.00 and 0.23 states per eV and atom. With one relaxation time, the current's spin polarisation is 100%, in favour of the minority spin.", "A plasma frequency under 0.2 eV may be mostly the k-mesh's noise.", "In this method it has few carriers, whose number rests on a slight overlap of the bands, so these figures are only rough.", "The remaining notes are on the crystal's structure and ground state.", "The magnetic order is undecided, since the lowest states are too close to rank with confidence.", "The gap depends on the order: in r²SCAN and on the same k-points, another state, with opposed spins and no net moment, has a gap of 0.27 eV."]}, "run_times": {"this_property": ["r²SCAN single point with band energies, 45 runs (12 atoms, 400 k-points, spin-polarised): from 24 s (bands at 320 k-points) to 84 s (bands at 660 k-points) on 16 vCPUs, summing to 38 min.", "BoltzTraP2, band interpolation and Boltzmann transport, 5 runs (12 atoms, 7 bands): from 2 s (66 irreducible k-points) to 39 s (2,502 irreducible k-points) on 4 vCPUs (AMD EPYC), summing to 54 s.", "BoltzTraP2, band interpolation and Boltzmann transport, 2 runs (12 atoms, 7 bands): 2.6 min (6,488 irreducible k-points) and 11 min (13,200 irreducible k-points) on 32 vCPUs.", "Together these used 18 vCPU-hours."]}}